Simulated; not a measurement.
{"formula": "Li4Sr3Si2N6", "space_group": "C2/m", "property": "infrared spectrum", "method": {"name": "r²SCAN, from the harmonic vibrations at Γ and the Born charges", "program": "dft", "known_error": "In our tests of r²SCAN on 200 measured infrared and Raman lines of 41 crystals, half of the frequencies were within 1.6% and nine in ten within 7%, soft ones worst, but no intensity was compared with a measurement."}, "notes": ["By symmetry, the optical modes are 11Ag + 10Bg, seen in Raman spectra alone; and 9Au + 12Bu, seen in infrared spectra alone.", "Only a few kinds of bond are examined in naming a mode's motion, so it may also stretch others.", "The lines are at their harmonic, transverse frequencies. Stability away from Γ wasn't calculated. Intensities are areas, averaged over directions and for a mole of the formula as it's written. A relative one has the largest as 100, and is null where symmetry forbids the line. Brackets give the direction of the field that is absorbed. Only the main shares of the kinetic energy are given.", "The remaining notes are on the crystal's structure and ground state.", "The gap in r²SCAN is typically 20 to 30% too narrow, by our tests."], "structure": {"cell": {"a": 6.116, "b": 9.649, "c": 6.193, "beta": 89.73}, "sites": [["Li", "8j", 0.1382, 0.324, 0.1206], ["Sr", "2a", 0, 0, 0], ["Sr", "4h", 0, 0.1919, 0.5], ["Si", "4i", 0.39, 0, 0.3277], ["N", "4i", 0.3185, 0, 0.6212], ["N", "8j", 0.1991, 0.3499, 0.7956]], "relaxed_in": "r²SCAN", "starting_structure": "a calculated one from the Materials Project"}, "values": {"infrared_active_lines": 21, "strongest_line_cm-1": 813, "its_intensity_km_per_mol": 2561, "total_intensity_km_per_mol": 12957, "highest_polar_longitudinal_frequency_cm-1": 913, "lines": [{"frequency_cm-1": 44, "symmetry": "Bu (⊥ b)", "relative_intensity": 4, "raman_active": false, "kinetic_energy": "Sr 81%"}, {"frequency_cm-1": 100, "symmetry": "Au (∥ b)", "relative_intensity": 5, "raman_active": false, "kinetic_energy": "Sr 90%"}, {"frequency_cm-1": 127, "symmetry": "Bg", "relative_intensity": null, "raman_active": true, "kinetic_energy": "Sr 95%"}, {"frequency_cm-1": 135, "symmetry": "Au (∥ b)", "relative_intensity": 27, "raman_active": false, "kinetic_energy": "Sr 42%, N 39%"}, {"frequency_cm-1": 137, "symmetry": "Ag", "relative_intensity": null, "raman_active": true, "kinetic_energy": "Sr 97%"}, {"frequency_cm-1": 139, "symmetry": "Bu (⊥ b)", "relative_intensity": 6, "raman_active": false, "kinetic_energy": "Sr 83%"}, {"frequency_cm-1": 169, "symmetry": "Bg", "relative_intensity": null, "raman_active": true, "kinetic_energy": "Sr 82%, N 16%"}, {"frequency_cm-1": 192, "symmetry": "Bu (⊥ b)", "relative_intensity": 27, "raman_active": false, "kinetic_energy": "Sr 46%, N 29%, Si 15%"}, {"frequency_cm-1": 210, "symmetry": "Bu (⊥ b)", "relative_intensity": 12, "raman_active": false, "kinetic_energy": "Sr 55%, Si 23%, N 20%"}, {"frequency_cm-1": 225, "symmetry": "Bg", "relative_intensity": null, "raman_active": true, "kinetic_energy": "N 59%, Li 28%"}, {"frequency_cm-1": 255, "symmetry": "Bg", "relative_intensity": null, "raman_active": true, "kinetic_energy": "N 57%, Si 23%, Li 17%", "motion": "turns Si₂N₆ groups"}, {"frequency_cm-1": 263, "symmetry": "Au (∥ b)", "relative_intensity": 3, "raman_active": false, "kinetic_energy": "N 61%, Li 37%", "motion": "bends Si₂N₆ groups"}, {"frequency_cm-1": 269, "symmetry": "Ag", "relative_intensity": null, "raman_active": true, "kinetic_energy": "N 48%, Si 41%", "motion": "turns Si₂N₆ groups"}, {"frequency_cm-1": 291, "symmetry": "Bu (⊥ b)", "relative_intensity": 21, "raman_active": false, "kinetic_energy": "Li 79%"}, {"frequency_cm-1": 323, "symmetry": "Bg", "relative_intensity": null, "raman_active": true, "kinetic_energy": "Li 61%, N 35%"}, {"frequency_cm-1": 370, "symmetry": "Au (∥ b)", "relative_intensity": 18, "raman_active": false, "kinetic_energy": "N 54%, Li 45%"}, {"frequency_cm-1": 392, "symmetry": "Bu (⊥ b)", "relative_intensity": 28, "raman_active": false, "kinetic_energy": "Li 78%"}, {"frequency_cm-1": 399, "symmetry": "Ag", "relative_intensity": null, "raman_active": true, "kinetic_energy": "N 64%, Si 25%", "motion": "bends Si₂N₆ groups"}, {"frequency_cm-1": 407, "symmetry": "Bg", "relative_intensity": null, "raman_active": true, "kinetic_energy": "N 89%", "motion": "bends Si₂N₆ groups"}, {"frequency_cm-1": 417, "symmetry": "Bg", "relative_intensity": null, "raman_active": true, "kinetic_energy": "Li 47%, N 44%"}, {"frequency_cm-1": 417, "symmetry": "Bu (⊥ b)", "relative_intensity": 12, "raman_active": false, "kinetic_energy": "N 84%", "motion": "bends Si₂N₆ groups"}, {"frequency_cm-1": 422, "symmetry": "Au (∥ b)", "relative_intensity": 19, "raman_active": false, "kinetic_energy": "N 71%, Li 28%", "motion": "bends Si₂N₆ groups"}, {"frequency_cm-1": 436, "symmetry": "Ag", "relative_intensity": null, "raman_active": true, "kinetic_energy": "Li 80%"}, {"frequency_cm-1": 453, "symmetry": "Ag", "relative_intensity": null, "raman_active": true, "kinetic_energy": "N 51%, Si 30%, Li 19%"}, {"frequency_cm-1": 453, "symmetry": "Bg", "relative_intensity": null, "raman_active": true, "kinetic_energy": "Li 55%, Si 22%, N 21%"}, {"frequency_cm-1": 472, "symmetry": "Bu (⊥ b)", "relative_intensity": 50, "raman_active": false, "kinetic_energy": "N 79%, Si 16%", "motion": "bends Si₂N₆ groups"}, {"frequency_cm-1": 493, "symmetry": "Ag", "relative_intensity": null, "raman_active": true, "kinetic_energy": "Li 77%, Si 16%"}, {"frequency_cm-1": 493, "symmetry": "Au (∥ b)", "relative_intensity": 2, "raman_active": false, "kinetic_energy": "Li 72%, N 26%"}, {"frequency_cm-1": 507, "symmetry": "Bu (⊥ b)", "relative_intensity": 31, "raman_active": false, "kinetic_energy": "Li 81%, N 16%"}, {"frequency_cm-1": 517, "symmetry": "Au (∥ b)", "relative_intensity": 4, "raman_active": false, "kinetic_energy": "Li 47%, N 40%"}, {"frequency_cm-1": 525, "symmetry": "Ag", "relative_intensity": null, "raman_active": true, "kinetic_energy": "Li 88%"}, {"frequency_cm-1": 538, "symmetry": "Bg", "relative_intensity": null, "raman_active": true, "kinetic_energy": "Li 79%"}, {"frequency_cm-1": 555, "symmetry": "Ag", "relative_intensity": null, "raman_active": true, "kinetic_energy": "N 62%, Si 28%", "motion": "bends Si₂N₆ groups"}, {"frequency_cm-1": 579, "symmetry": "Au (∥ b)", "relative_intensity": 0, "raman_active": false, "kinetic_energy": "Li 58%, N 28%"}, {"frequency_cm-1": 589, "symmetry": "Ag", "relative_intensity": null, "raman_active": true, "kinetic_energy": "N 86%", "motion": "bends Si₂N₆ groups"}, {"frequency_cm-1": 623, "symmetry": "Bu (⊥ b)", "relative_intensity": 28, "raman_active": false, "kinetic_energy": "N 54%, Si 37%", "motion": "stretches Si–N"}, {"frequency_cm-1": 681, "symmetry": "Ag", "relative_intensity": null, "raman_active": true, "kinetic_energy": "N 90%", "motion": "stretches Si–N symmetrically"}, {"frequency_cm-1": 689, "symmetry": "Bu (⊥ b)", "relative_intensity": 71, "raman_active": false, "kinetic_energy": "N 50%, Si 48%", "motion": "stretches Si–N"}, {"frequency_cm-1": 782, "symmetry": "Bu (⊥ b)", "relative_intensity": 38, "raman_active": false, "kinetic_energy": "N 89%", "motion": "stretches Si–N symmetrically"}, {"frequency_cm-1": 813, "symmetry": "Au (∥ b)", "relative_intensity": 100, "raman_active": false, "kinetic_energy": "N 57%, Si 43%", "motion": "stretches Si–N antisymmetrically"}, {"frequency_cm-1": 839, "symmetry": "Bg", "relative_intensity": null, "raman_active": true, "kinetic_energy": "N 63%, Si 36%", "motion": "stretches Si–N antisymmetrically"}, {"frequency_cm-1": 850, "symmetry": "Ag", "relative_intensity": null, "raman_active": true, "kinetic_energy": "N 75%, Si 24%", "motion": "stretches Si–N symmetrically"}]}, "ground_state": {"method": "r²SCAN", "program": "dft", "energy_above_hull_meV_per_atom": 0, "magnetic_order": "none"}, "notes_on_the_results": {"notes": ["The Born charges, as means over directions and each element's atoms, are 0.96 for Li, 2.47 for Sr, 2.48 for Si and −2.70 for N. A line's dipole needn't follow from the mean Born charges, since their principal values run from 1.91 to 3.19 for Sr, from 1.71 to 3.06 for Si and from −3.32 to −2.22 for N."]}, "run_times": {"this_property": ["r²SCAN DFPT Γ-point phonons, permittivity and Born charges with their ground state (15 atoms, 72 k-points, further k-points of its own for the field's response): 29 s on 16 vCPUs (AMD EPYC).", "r²SCAN DFPT Γ-point phonons with their ground state (15 atoms, 300 k-points): 50 s on 16 vCPUs (AMD EPYC).", "Together these used 21 vCPU-minutes."]}}